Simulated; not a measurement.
{"formula": "Sb2O3", "space_group": "Fd-3m", "property": "relaxed structure and ground state", "method": {"name": "BEEF-vdW", "program": "VASP 6.6.1", "in_general": "The crystal is relaxed with density functional theory in VASP, a plane-wave PAW code, using BEEF-vdW, a nonlocal van der Waals functional that was trained on molecules, solids and surfaces, with spin. DFT starts from a learned potential's guess (PET-MAD or PET-OMat) where that lies near the starting structure, and from the starting structure too where the guess goes far. A few collinear magnetic orders are tried wherever a moment survives, and the relaxation keeps the starting symmetry unless such an order lowers it. All this is at 0 K, for perfectly ordered crystals, without zero-point energy, spin–orbit coupling or a Hubbard U. VASP gives the energies, forces and stresses, and our own optimiser moves the atoms and the cell, with the stress corrected for the finite cutoff."}, "values": {"volume_Å3_per_atom": 20.36, "density_g_per_cm3": 4.75, "formation_energy_eV_per_atom": -1.32, "band_gap_eV": 3.58, "least_direct_gap_eV": 3.68, "magnetic_order": "none"}, "structure": {"origin_choice": 2, "cell": {"a": 11.766}, "sites": [["Sb", "32e", 0.2347, 0.2347, 0.2347], ["O", "48f", 0.3063, 0.125, 0.125]], "relaxed_in": "BEEF-vdW", "starting_structure": "a measured one from the Crystallography Open Database", "before_relaxation": {"space_group": "Fd-3m", "origin_choice": 2, "cell": {"a": 11.152}, "sites": [["Sb", "32e", 0.2397, 0.2397, 0.2397], ["O", "48f", 0.3113, 0.125, 0.125]]}}, "measured": ["Measured at an unlisted temperature: a = 11.152 Å (Svensson, Acta Crystallographica B, 1975; COD 9007609). The relaxed volume is 17.4% larger. In the measured cell, the relaxed fractional coordinates put every atom within 0.10 Å of its measured place."], "notes_on_the_results": {"notes": ["Relaxed Sb₂O₃: space group Fd-3m, 20 atoms in the primitive cell, 20.36 Å³ per atom, 4.75 g/cm³", "Neighbours: Sb has 3 O at 2.01 Å [SbO₃ trigonal pyramid]. O has 2 Sb at 2.01 Å (130° apart). The shortest Sb–Sb distance is 3.65 Å.", "The strongest bonds, judged by their lengths, form separate Sb₄O₆ groups, and the shortest contact between those is Sb–O at 3.14 Å.", "Formation energy: −1.320 eV per atom, from rhombohedral Sb (space group R-3m) and O₂ molecules.", "Magnetism: no moments survive from a start with parallel spins.", "Band gap (BEEF-vdW): 3.58 eV, indirect, from a point near k = (0.93, 0.27, 0.27) to a point near k = (0.24, 0, 0). The least direct gap is 3.68 eV, at a point near k = (0.37, 0, 0). Here k is in the reciprocal axes of the conventional cell."]}, "run_times": {"this_calculation": ["VASP, BEEF-vdW single point (20 atoms, 16 k-points, spin-polarised, light settings): 76 s on 32 vCPUs (AMD EPYC).", "The learned potential PET-OMat, finite-difference Hessian to precondition DFT's relaxation, 2 runs (20 atoms): 8 to 9 s each on 4 vCPUs (Intel Xeon).", "VASP, BEEF-vdW relaxation, 2 runs (20 atoms): 4.7 min (4×4×4 k-mesh, 3 steps) and 5.3 min (16 k-points, 6 steps) on 32 vCPUs (AMD EPYC).", "VASP, BEEF-vdW single point with band energies (20 atoms, 3×3×3 k-mesh, bands at 49 k-points): 6.9 min on 32 vCPUs (AMD EPYC).", "Together these used 9.7 vCPU-hours."]}}